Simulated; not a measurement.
{"formula": "Ni4Cu4Ga", "space_group": "I4/mmm", "property": "plasma frequency and Fermi velocity", "method": {"name": "r²SCAN", "program": "The DFT code and BoltzTraP2 26.3.1", "known_error": "In our tests on 28 metals, its plasma frequencies missed the measured ones by 13% in the median and were mostly too high, most of all in the magnets Fe and FeSn, at 1.7 and 2.6 times the measured."}, "notes": ["BoltzTraP2 interpolated the bands from 1716 irreducible k-points. The sums over the Fermi surface are at 300 K, without spin–orbit coupling. The plasma frequency is Drude's, unscreened. All electrons are taken to have one mean free path λ, which isn't calculated. Correlations that make electrons heavier are left out.", "These are the figures of the magnetic order that is given, and can change much with that order."], "caution": "The crystal's structure or ground state is in some doubt; see the notes after the results.", "structure": {"cell": {"a": 7.449, "c": 3.623}, "sites": [["Ni", "8i", 0.3372, 0, 0], ["Cu", "8h", 0.331, 0.331, 0], ["Ga", "2a", 0, 0, 0]], "relaxed_in": "r²SCAN", "starting_structure": "a calculated one from the Alexandria database"}, "values": {"plasma_frequency_eV": 4.48, "rms_fermi_velocity_1e5_m_per_s": 4.05, "resistivity_times_mean_free_path_1e-16_ohm_m2": 11.1, "lowest_plasma_frequency_eV": 3.98, "highest_plasma_frequency_eV": 4.72, "resistivity_times_mean_free_path_along_best_axis_1e-16_ohm_m2": 10.6, "resistivity_times_mean_free_path_along_worst_axis_1e-16_ohm_m2": 12.1}, "ground_state": {"method": "r²SCAN", "program": "dft", "energy_above_hull_meV_per_atom": 65, "magnetic_order": "antiferromagnetic", "kind_of_order_is_decided_in_this_method": false}, "notes_on_the_results": {"notes": ["The plasma frequency is 4.72 eV in the ab plane and 3.98 along c, with a root mean square of 4.48. On their own k-mesh, these sums have 0.52 states per eV and atom at the Fermi level.", "The resistivity times λ is 10.6 × 10⁻¹⁶ Ω m² in the ab plane and 12.1 along c, with a harmonic mean of 11.1.", "The remaining notes are on the crystal's structure and ground state.", "The magnetic order is undecided, since the lowest states are too close to rank with confidence. Only some starts reach its moments, and DFT often gives such a metal moments that the real one lacks, so this one's may not be real."]}, "run_times": {"this_property": ["r²SCAN single point with band energies, 22 runs (18 atoms, 648 k-points, spin-polarised): from 33 s (bands at 48 k-points) to 88 s (bands at 246 k-points) on 16 vCPUs (AMD EPYC), summing to 23 min.", "BoltzTraP2, band interpolation and Boltzmann transport, 5 runs (18 atoms, 24 bands): from 6 s (48 irreducible k-points) to 49 s (1,716 irreducible k-points) on 4 vCPUs (AMD EPYC), summing to 92 s.", "Together these used 6.3 vCPU-hours."]}}